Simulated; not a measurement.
{"formula": "Zr5N2", "space_group": "C2/c", "property": "optical response and colour of a metal", "method": {"name": "r²SCAN", "program": "dft", "known_error": "In our tests on 21 metals, its reflectance near 633 nm missed the measured one by 4 percentage points in the median, but by 19 to 28 in copper, TiN and AuAl₂, and in an earlier test by 38 in VN."}, "notes": ["The spectrum is that of independent particles, without local fields or spin–orbit coupling. The free electrons' damping isn't calculated, but taken as 0.1 eV. The transitions between bands are smeared by 0.1 eV, and their lifetimes, which would smooth peaks and dips, are left out.", "A reflectance is a flat surface's at normal incidence, and the colour is that of its mirror reflection in daylight. They and ε are means over polarisations. The film is free-standing and has that mean ε, and the sunlight is AM1.5G. The sphere is far smaller than the wavelength, and a value for a range is a mean over photon energy.", "The lowest plasmon is taken as the first energy at which ε₁ rises through zero with an ε₂ under 2, or under 5 if that zero is sharp. The strongest peak of energy loss can lie far higher. Over 8 eV ε₁ often grazes zero, so the plasmon can be many eV wide, and another zero could have counted. Its energy hasn't been tested against measurement."], "values": {"unscreened_plasma_energy_of_free_electrons_eV": 2.17, "least_unscreened_plasma_energy_over_polarisations_eV": 2.02, "polarisation_of_plasmon_and_onset": "in the direction in which the crystal conducts best", "lowest_plasmon_eV": 16.79, "interband_onset_eV": null, "reflectance_percent": {"450 nm": 45, "550 nm": 47, "633 nm": 51, "650 nm": 51}, "permittivity_at_633_nm": {"ε1": 0.31, "ε2": 17}, "interband_ε2": {"0.5 eV": 57, "0.75 eV": 46, "1 eV": 38, "1.25 eV": 31, "1.5 eV": 21, "2 eV": 17, "3 eV": 12, "5 eV": 7.3}, "colour_CIELAB": {"L*": 74, "a*": 2, "b*": 2, "C*": 3}, "sunlight_absorbed_by_an_opaque_piece_percent": 46, "daylight_through_a_10_nm_film_percent": 30, "width_of_hyperbolic_range_eV": 0.0, "absorption_of_a_small_sphere_in_water_um2_per_um3": {"400 to 700 nm": 17, "700 to 1350 nm": 5.7}, "mean_interband_ε2_from_800_to_2500_nm": 38}, "structure": {"cell": {"a": 14.502, "b": 5.528, "c": 6.243, "beta": 104.08}, "sites": [["Zr", "4e", 0, 0.0798, 0.25], ["Zr", "8f", 0.1029, 0.436, 0.9762], ["Zr", "8f", 0.2045, 0.0678, 0.6354], ["N", "8f", 0.1499, 0.2454, 0.3029]], "relaxed_in": "r²SCAN", "starting_structure": "a calculated one from the Alexandria database"}, "ground_state": {"method": "r²SCAN", "program": "dft", "energy_above_hull_meV_per_atom": 17, "magnetic_order": "none"}, "notes_on_the_results": {"notes": ["The free electrons' plasma energy is 2.17 eV (2.4 at 30° from c, 2.1 at 16° from a and 2.0 along b). The plasmon is given for light polarised in the direction in which the crystal conducts best. That polarisation's ε₁ first rises through zero at 0.35 eV, but with an ε₂ of 75 that is too damped to count as a plasmon. The lowest zero that is sharp, or has little loss, is the plasmon at 16.79 eV.", "For light polarised in the direction in which the crystal conducts best, the ε₂ of the transitions between bands is already over 1 at 0.3 eV, the lowest energy that is looked at, so no onset is given. A clear window, in which it stays under 1 just above the plasmon, is looked for only where the plasmon lies under 5 eV.", "At 633 nm, by axis, ε is −0.92 + 14i at 27° from a, 0.86 + 19i at 13° from c and 0.99 + 19i along b. Depending on the polarisation, the reflectance runs from 49 to 53%, a contrast of 4 points.", "The absorption of a small sphere of it in water has no strong, clear peak between 0.5 and 5 eV, but rises to 49 μm² per μm³ by 5 eV. The sphere's plasmon needs ε₁ near −3.5 and a small ε₂.", "From 0.64 eV to 2.12 eV, ε₁ is negative for one polarisation and positive for another, and that is the widest of several such stretches. But to count as hyperbolic it has to be larger in size than ε₂ in both, and no such range is 0.05 eV wide. Within that stretch it comes nearest at 1.66 eV, where ε is −2.2 + 17i at 33° from a and 2.4 + 20i at 19° from c."]}, "run_times": {"this_property": ["r²SCAN single point with independent-particle optics (14 atoms, 240 k-points, 122 empty bands): 19 min on 16 vCPUs (AMD EPYC)."]}}